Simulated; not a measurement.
{"formula": "RbTl2PuCl6", "space_group": "P2_1/c", "property": "Bader charges", "method": {"name": "r²SCAN+U (U = 1 eV on Pu), with Bader's analysis of the density", "program": "our DFT code", "known_error": "In our tests on over 100 crystals, our DFT code's and VASP's mean charges of an element differed by 0.01 e in the median, and by about 0.3 e at most, in perchlorates, where our DFT code's match a calculation with all the electrons."}, "notes": ["A Bader charge is not an oxidation state: in a salt it's usually smaller, and in an alloy it also counts how the atoms share the space.", "Our own script averages the atoms' charges, and gives any maximum of the density on a bond between two like atoms of a non-metal or metalloid to those atoms.", "The values leave out spin–orbit coupling.", "The remaining notes are on the crystal's structure and ground state.", "With spin–orbit coupling a gap in r²SCAN+U is usually too narrow, so it needn't be nearer the real one than the gap without.", "r²SCAN+U can choose the wrong magnetic order, or give one to a crystal that really has none."], "caution": "The crystal's structure or ground state is in some doubt; see the notes after the results.", "structure": {"cell": {"a": 7.477, "b": 8.416, "c": 12.675, "beta": 121.66}, "sites": [["Rb", "2a", 0, 0, 0], ["Tl", "4e", 0.2032, 0.0708, 0.7313], ["Pu", "2d", 0.5, 0, 0.5], ["Cl", "4e", 0.1531, 0.1591, 0.4619], ["Cl", "4e", 0.2491, 0.7337, 0.4083], ["Cl", "4e", 0.4151, 0.0808, 0.2698]], "relaxed_in": "r²SCAN+U (U = 1 eV on Pu)", "starting_structure": "a calculated one from the Alexandria database"}, "values": {"mean_charges_e": {"Rb": 0.88, "Tl": 0.77, "Pu": 2.07, "Cl": -0.75}, "mean_basin_volumes_Å3": {"Rb": 28.7, "Tl": 33.8, "Pu": 20.5, "Cl": 35.3}}, "ground_state": {"method": "r²SCAN+U", "program": "our DFT code", "energy_above_hull_meV_per_atom": 27, "magnetic_order": "ferromagnetic", "kind_of_order_is_decided_in_this_method": false}, "notes_on_the_results": {"notes": ["The basins leave out 3% of the cell, where the density is under 0.001 electrons per bohr³.", "The remaining notes are on the crystal's structure and ground state.", "The ground state's moments on plutonium are the spins alone, without the orbital moments that spin–orbit coupling brings. The real moments on plutonium, and their order, may be quite different, or they may vanish.", "The magnetic order is undecided, since the lowest states are too close to rank with confidence. The spins lie 7.5 Å or more apart and hardly couple, so they would be paramagnetic at all but the lowest temperatures."]}, "run_times": {"this_property": ["Our DFT code, r²SCAN+U single point with Bader charges (20 atoms, 72 k-points, spin-polarised): 2.1 min on 16 vCPUs (Intel Xeon)."]}}